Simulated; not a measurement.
{"formula": "Y2ZnSe4", "space_group": "Fd-3m", "property": "refractive index and optical absorption", "method": {"name": "r²SCAN+rVV10 by independent particles, moved to HSE06's gap, without excitons, local fields, phonons or spin–orbit coupling", "program": "dft", "known_error": "In our tests on 54 crystals with direct gaps over 1.2 eV, it missed the refractive index measured below the gap by 3% on average, while Abbe numbers were about a quarter too high, and absorption near the edge was often only half the measured."}, "notes": ["The onsets share the error of HSE06's gap. In our tests on 150 semiconductors to which it gave 1 to 4 eV, HSE06 missed the measured gap by 0.3 eV on average, and was up to about 1 eV too narrow in ionic ones.", "The remaining notes are on the crystal's structure and ground state.", "A real form can lie above another if it is made at high pressure or temperature. DFT can also misrank two forms, as r²SCAN puts rutile above anatase, and hcp Co above bcc."], "caution": "Some of these results are doubtful; see the notes after them.", "values": {"refractive_index_at_long_wavelengths": 2.57, "electronic_permittivity": 6.59, "refractive_index_at_589_nm": 2.77, "abbe_number": null, "onset_of_direct_absorption_at_1_per_μm_eV": 2.53, "onset_above_band_gap_eV": 1.47, "onset_of_direct_absorption_at_10_per_μm_eV": 3.15, "direct_absorption_at_589_nm_per_μm": 0.47, "efficiency_of_an_ideal_solar_cell_0.5_μm_thick_by_direct_absorption_percent": 16.2}, "structure": {"origin_choice": 2, "cell": {"a": 11.412}, "sites": [["Y", "16c", 0, 0, 0], ["Zn", "8b", 0.375, 0.375, 0.375], ["Se", "32e", 0.2492, 0.2492, 0.2492]], "relaxed_in": "r²SCAN+rVV10", "starting_structure": "a calculated one from the Materials Project"}, "ground_state": {"method": "r²SCAN+rVV10", "program": "dft", "energy_above_hull_meV_per_atom": 47, "magnetic_order": "none"}, "notes_on_the_results": {"notes": ["Every transition is moved up by 0.44 eV, which makes the least direct gap 1.06 eV, as in HSE06. That is also its band gap.", "The transition across r²SCAN+rVV10's least direct gap, at Γ, is weak: its Kane energy 2|p|²/m is 0.76 eV, as a mean over polarisations. That is summed over the 3 transitions within about 0.03 eV of the lowest. The first transition at that point whose mean Kane energy is 1 eV or more lies 1.76 eV higher.", "Direct absorption that is under 1 per μm, but can still matter in a thick piece, begins at the least direct gap of 1.06 eV.", "Up to 8 eV, the mean ε₂, smoothed, has peaks of 0.29 at 1.3 eV, 11 at 3.8 eV, 7.1 at 4.8 eV and 10 at 6.9 eV.", "Light of 589 nm lies above the direct gap, so the index there is the real part of a complex one, which we haven't tested and which can change fast with the wavelength. The index rises by 0.2632 from 656 to 486 nm, for an Abbe number of 6.7, which doesn't count, since the crystal absorbs at or near those wavelengths.", "Sunlight (AM1.5G) offers 45.3 mA/cm² above the band gap of 1.06 eV, of which a film 500 nm thick on a mirror, with no reflection at its front, absorbs 23.5. With only the radiative loss of a perfect absorber with that gap, a film's efficiency would be 16.2%.", "Spin–orbit coupling, which is left out, narrows the least direct gap by 0.15 eV, and may move the onsets by as much. The absorption at 589 nm could then be much stronger.", "The remaining notes are on the crystal's structure and ground state.", "Another structure of this formula, one built by analogy with a form of Y₂ZnS₄, in space group Pnma, lies 24 meV per atom below the crystal.", "At its size, the gap in r²SCAN+rVV10 is typically 20 to 40% too narrow, by our tests, and can be under half the real one."]}, "run_times": {"this_property": ["HSE06 single point (14 atoms, 4×4×4 k-mesh): 30 s on 16 vCPUs (Intel Xeon).", "r²SCAN+rVV10 single point with independent-particle optics, 2 runs (14 atoms, 5×5×5 k-mesh): 24 s (1 k-point for the optics, 42 empty bands) and 4.1 min (87 empty bands) on 4 vCPUs (AMD EPYC).", "Together these used 26 vCPU-minutes."]}}